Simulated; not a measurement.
{"material": "amorphous SiO₂/largely crystalline HfO₂ with an oxide layer of 75% Dy and 25% Ce", "family": "dipole layers between amorphous silica and largely crystalline hafnia", "design": {"dopant": "Ce", "codopant": "Dy", "share": 75}, "added_cations_1e14_per_cm2": {"Ce": 1.81, "Dy": 5.44}, "method": "Learned potentials made this structure. NEP89 quenched the two films, and PET-MAD relaxed them, and then, with every mass set to 25 u, melted the middle of the stack at 5000 K, held it at 3200 K for 4.5 ps, cooled it to 1400 K in 9 ps and then to 100 K, and relaxed it. r²SCAN in our DFT code at 500 eV (PAW, Γ point, dipole correction) then relaxed it for up to 12 steps, towards 0.12 eV/Å. Atoms tagged 0 stayed where the potentials put them, and those tagged 2 moved as one body. The undoped stacks' and crystalline oxides' values were calculated beforehand in our DFT code, with the same PAW files. A threshold shift is the vacuum step of a blank, which is the same stack with a layer of HfO₂, less this stack's. The learned potential is poor for open 4f shells, so it melted Y in place of Dy, and only the DFT relaxation tells the two apart. There Dy is trivalent, with its 4f electrons held in the core, so their levels are left out of the gap.", "check_against_measurements": "This method missed its check: for six elements, differences between mean shifts were 0.32 V off, where 0.25 was allowed and predicting no change gives 0.44. That supports a large change's direction, and not its size. The other quantities are unchecked. No measured shift was compared for Ce. Measured with Dy alone, in other stacks: about −0.25 V from a 1 nm cap, of which an unknown share reached the interface (Van Elshocht et al., Journal of Vacuum Science and Technology B 27, 209, 2009).", "limits": "There is no silicon channel, gate metal or fixed charge, and the layer was put at the interface by hand. The potentials have no explicit long-range electrostatics. PET-MAD's energies favour large dipoles more than r²SCAN's do, so it probably exaggerates differences between layers. The slab's free faces can set its gap. The melt's height is fixed by an assumed volume for each oxide, which the added thickness mostly repeats.", "note": "This is one small glass. Its step scatters from glass to glass by 0.6 to 1.2 V, depending on the layer, so only the mean of many is a prediction. A state's shares are as our DFT code divides it among the atoms, and another division would give other shares.", "caution": "Some of these results are doubtful; see the notes after them.", "zero_of_the_shifts": "The blank only adds HfO₂ to HfO₂, which should shift nothing, yet its vacuum step lies 0.26 ± 0.05 V from that of the stack with no layer, for an unknown cause. So the zero of these shifts is unsure by about that much, and those from the blank were mostly more negative than the measured ones.", "threshold_shift_of_all_cells_V": {"mean": -0.515, "standard_error": 0.065, "cells": 123, "mean_from_the_stack_with_no_layer": -0.246}, "r2SCAN": {"vacuum_step_hafnia_less_silica_eV": -1.399, "slab_gap_eV": 1.978, "highest_filled_state_shares": {"O": 0.88, "Si": 0.0, "Hf": 0.02, "Dy": 0.02, "Ce": 0.08}, "lowest_empty_state_shares": {"O": 0.03, "Si": 0.0, "Hf": 0.0, "Dy": 0.0, "Ce": 0.97}, "threshold_shift_V": -0.145, "largest_force_left_eV_per_angstrom": 0.086, "dopants": {"Ce": {"effective_coordination_number": 5.29, "oxygen_bond_angstrom": 2.245, "share_of_its_oxygens_on_Si": 0.36, "share_of_its_oxygens_on_Hf": 0.36}, "Dy": {"effective_coordination_number": 5.71, "oxygen_bond_angstrom": 2.278, "share_of_its_oxygens_on_Si": 0.42, "share_of_its_oxygens_on_Hf": 0.58}}, "Si_O_Si_bridges": 41, "oxygens_on_one_Si": 14, "O_O_bonds": 0}, "structure_from_the_learned_potentials": {"cell_angstrom": [10.5, 10.5, 29.0], "elements": "O Si Si Si O O O Si O O O O O O O Si O O Si Si O O Si O O Si O O Si O Si O Si O Si O O O Si O O O O O Si Si O O O Si O O O O Si O O Si O O O O O Si O Si O Si Si Si O O O O O Hf O Hf O O Hf Hf Hf Hf Hf O O O Hf O O O O Hf O Hf O O O O O O O O O O O O O Hf O Hf Hf O Hf Hf O O O O Hf Hf O O O Hf O O Hf O Hf Hf Hf O O O Hf O O O O Hf O O O O Dy Ce O O Dy O O O Dy O O O Dy Ce O Dy O Dy O", "tags": "111010100110101011000100100011101000011111101111011010101000010100111010111121111111212121222221221212221222122122211111211122211122221122122121111111111111111111111", "positions_angstrom": [[2.396, 9.821, 12.171], [7.546, 9.429, 10.231], [2.467, 8.564, 11.109], [6.634, 8.382, 7.431], [8.468, 2.343, 12.272], [3.826, 2.789, 8.746], [7.697, 0.504, 10.542], [9.465, 2.589, 8.199], [0.504, 2.255, 7.735], [8.018, 9.823, 15.404], [1.285, 8.632, 9.964], [0.215, 10.23, 7.692], [5.544, 0.282, 13.408], [9.564, 5.928, 6.011], [5.95, 2.792, 12.85], [0.152, 10.073, 6.057], [2.535, 3.108, 11.232], [4.746, 4.232, 10.708], [8.408, 1.641, 5.762], [4.251, 2.934, 7.206], [5.741, 6.997, 7.433], [3.419, 1.625, 13.392], [5.97, 5.375, 7.354], [7.142, 5.053, 6.29], [7.256, 4.532, 11.395], [5.689, 0.572, 6.024], [8.088, 7.968, 6.888], [10.138, 7.206, 8.322], [8.937, 1.41, 11.042], [2.133, 7.206, 11.938], [6.103, 5.041, 10.371], [8.391, 1.663, 7.397], [3.931, 2.907, 10.342], [6.766, 9.087, 8.873], [2.854, 0.858, 6.07], [1.548, 0.157, 5.398], [4.211, 0.313, 5.354], [1.529, 1.014, 9.866], [10.308, 7.922, 9.778], [9.783, 0.11, 17.3], [5.78, 6.584, 10.603], [10.294, 0.534, 14.687], [2.977, 4.451, 13.752], [4.683, 4.481, 6.907], [9.605, 10.058, 15.739], [5.27, 7.911, 11.379], [4.708, 7.708, 12.863], [9.354, 2.354, 9.787], [3.076, 2.492, 6.145], [7.406, 3.512, 12.662], [10.182, 6.864, 11.003], [6.43, 4.784, 8.79], [9.06, 8.903, 10.041], [9.149, 4.119, 7.802], [0.691, 6.508, 12.206], [2.651, 0.53, 7.68], [3.98, 8.5, 10.524], [9.586, 7.378, 6.788], [9.504, 0.503, 5.363], [8.792, 3.213, 5.363], [6.974, 1.133, 5.173], [4.554, 1.564, 11.038], [6.045, 9.573, 6.518], [4.902, 1.561, 12.657], [5.433, 1.809, 7.061], [8.686, 4.574, 6.308], [10.164, 0.591, 11.67], [0.854, 7.55, 15.045], [1.972, 3.872, 12.639], [1.196, 0.878, 8.314], [6.611, 8.836, 11.409], [10.424, 8.464, 5.891], [8.168, 2.458, 20.127], [9.817, 2.595, 18.189], [1.265, 2.816, 20.044], [8.33, 6.456, 18.571], [9.992, 1.133, 22.012], [3.123, 3.702, 19.71], [4.743, 2.412, 20.124], [8.186, 4.982, 19.988], [1.544, 1.107, 11.815], [9.852, 3.766, 19.755], [9.974, 9.171, 19.72], [6.516, 9.139, 19.579], [6.492, 4.912, 23.4], [1.262, 2.569, 16.042], [4.744, 8.864, 23.764], [4.816, 10.242, 19.762], [4.744, 7.496, 22.294], [3.302, 2.726, 17.942], [2.988, 3.662, 21.814], [6.492, 6.38, 22.006], [9.996, 3.661, 21.817], [9.992, 4.911, 23.403], [2.99, 1.132, 22.009], [8.162, 1.4, 18.187], [4.739, 3.615, 23.765], [1.245, 8.861, 23.766], [6.443, 5.356, 18.25], [9.991, 6.38, 22.01], [4.802, 7.732, 20.089], [1.244, 3.614, 23.777], [1.241, 0.804, 23.827], [8.242, 0.807, 23.826], [4.295, 5.544, 16.569], [8.238, 6.059, 23.824], [6.499, 3.66, 21.817], [4.743, 0.805, 23.819], [4.726, 4.974, 19.983], [4.743, 2.246, 22.293], [6.5, 8.909, 21.811], [4.693, 1.135, 18.234], [1.242, 7.496, 22.291], [1.241, 6.057, 23.824], [8.243, 7.498, 22.292], [1.202, 6.742, 18.186], [6.45, 2.656, 18.126], [2.975, 0.085, 18.128], [5.552, 3.1, 15.417], [6.464, 0.149, 17.714], [9.992, 10.158, 23.397], [2.933, 9.214, 19.621], [1.067, 10.32, 19.686], [1.249, 7.767, 20.121], [2.994, 6.381, 22.01], [6.494, 10.161, 23.396], [9.994, 8.91, 21.81], [6.216, 6.138, 14.756], [6.455, 3.883, 19.728], [8.188, 7.787, 20.19], [1.241, 2.248, 22.3], [8.244, 2.25, 22.298], [2.991, 10.157, 23.396], [8.247, 3.615, 23.775], [4.311, 0.924, 16.061], [9.911, 7.869, 18.215], [2.991, 4.91, 23.401], [6.496, 1.132, 22.006], [6.658, 7.854, 18.028], [4.744, 6.058, 23.827], [8.246, 8.864, 23.767], [4.537, 6.365, 18.497], [2.991, 8.909, 21.809], [3.02, 7.838, 18.131], [10.277, 5.383, 18.689], [8.069, 4.026, 14.035], [1.212, 1.439, 17.953], [4.13, 6.59, 14.682], [2.605, 5.386, 18.77], [8.271, 10.307, 19.574], [6.446, 0.961, 15.41], [0.198, 6.886, 13.694], [0.907, 4.934, 12.093], [8.294, 6.114, 16.567], [3.332, 3.022, 15.589], [1.172, 6.456, 16.192], [10.247, 8.574, 15.602], [2.285, 8.241, 14.708], [9.977, 2.608, 14.809], [6.899, 4.446, 16.065], [0.991, 2.651, 13.109], [3.669, 9.926, 14.446], [8.149, 2.144, 16.153], [7.086, 7.888, 15.814], [5.018, 8.5, 15.448]]}, "structure_after_r2SCAN": {"cell_angstrom": [10.5, 10.5, 29.0], "elements": "O Si Si Si O O O Si O O O O O O O Si O O Si Si O O Si O O Si O O Si O Si O Si O Si O O O Si O O O O O Si Si O O O Si O O O O Si O O Si O O O O O Si O Si O Si Si Si O O O O O Hf O Hf O O Hf Hf Hf Hf Hf O O O Hf O O O O Hf O Hf O O O O O O O O O O O O O Hf O Hf Hf O Hf Hf O O O O Hf Hf O O O Hf O O Hf O Hf Hf Hf O O O Hf O O O O Hf O O O O Dy Ce O O Dy O O O Dy O O O Dy Ce O Dy O Dy O", "tags": "111010100110101011000100100011101000011111101111011010101000010100111010111121111111212121222221221212221222122122211111211122211122221122122121111111111111111111111", "positions_angstrom": [[2.328, 9.636, 12.162], [7.499, 9.394, 10.254], [2.41, 8.404, 11.076], [6.634, 8.382, 7.431], [8.491, 2.254, 12.279], [3.826, 2.789, 8.746], [7.655, 0.467, 10.568], [9.465, 2.589, 8.199], [0.504, 2.255, 7.735], [7.801, 9.463, 15.266], [1.221, 8.572, 9.967], [0.215, 10.23, 7.692], [5.438, 0.088, 13.293], [9.564, 5.928, 6.011], [5.91, 2.602, 12.723], [0.152, 10.073, 6.057], [2.492, 3.012, 11.199], [4.731, 4.134, 10.727], [8.408, 1.641, 5.762], [4.251, 2.934, 7.206], [5.741, 6.997, 7.433], [3.324, 1.45, 13.296], [5.97, 5.375, 7.354], [7.142, 5.053, 6.29], [7.234, 4.412, 11.37], [5.689, 0.572, 6.024], [8.088, 7.968, 6.888], [10.138, 7.206, 8.322], [8.937, 1.338, 11.02], [2.053, 7.009, 11.842], [6.073, 4.965, 10.379], [8.391, 1.663, 7.397], [3.898, 2.827, 10.335], [6.766, 9.087, 8.873], [2.854, 0.858, 6.07], [1.548, 0.157, 5.398], [4.211, 0.313, 5.354], [1.531, 0.956, 9.859], [10.244, 7.889, 9.778], [9.523, -0.222, 17.16], [5.724, 6.485, 10.71], [10.015, 0.254, 14.538], [2.794, 4.292, 13.707], [4.683, 4.481, 6.907], [9.375, 9.751, 15.593], [5.188, 7.854, 11.384], [4.549, 7.762, 12.854], [9.338, 2.31, 9.781], [3.076, 2.492, 6.145], [7.343, 3.364, 12.617], [10.083, 6.757, 10.922], [6.43, 4.784, 8.79], [9.012, 8.866, 10.079], [9.149, 4.119, 7.802], [0.591, 6.332, 12.087], [2.651, 0.53, 7.68], [3.911, 8.37, 10.458], [9.586, 7.378, 6.788], [9.504, 0.503, 5.363], [8.792, 3.213, 5.363], [6.974, 1.133, 5.173], [4.464, 1.432, 10.97], [6.045, 9.573, 6.518], [4.826, 1.398, 12.588], [5.433, 1.809, 7.061], [8.686, 4.574, 6.308], [10.158, 0.485, 11.604], [0.694, 7.277, 14.941], [1.824, 3.725, 12.562], [1.196, 0.878, 8.314], [6.532, 8.775, 11.388], [10.424, 8.464, 5.891], [7.887, 2.057, 19.969], [9.535, 2.246, 18.024], [0.978, 2.407, 19.878], [8.059, 6.069, 18.448], [9.701, 0.722, 21.854], [2.834, 3.296, 19.558], [4.456, 2.006, 19.967], [7.904, 4.575, 19.841], [1.546, 0.964, 11.794], [9.574, 3.378, 19.604], [9.7, 8.778, 19.574], [6.253, 8.754, 19.427], [6.201, 4.502, 23.242], [1.028, 2.218, 15.922], [4.452, 8.454, 23.606], [4.534, 9.833, 19.596], [4.452, 7.086, 22.136], [3.035, 2.341, 17.79], [2.696, 3.251, 21.656], [6.201, 5.969, 21.848], [9.704, 3.251, 21.659], [9.7, 4.5, 23.245], [2.699, 0.722, 21.851], [7.903, 1.026, 18.063], [4.448, 3.204, 23.607], [0.953, 8.45, 23.608], [6.154, 5.008, 18.144], [9.7, 5.97, 21.852], [4.541, 7.32, 19.92], [0.953, 3.203, 23.619], [0.95, 0.393, 23.669], [7.951, 0.396, 23.668], [4.055, 5.122, 16.421], [7.947, 5.648, 23.666], [6.208, 3.249, 21.659], [4.452, 0.394, 23.661], [4.425, 4.56, 19.843], [4.451, 1.835, 22.135], [6.208, 8.498, 21.653], [4.41, 0.735, 18.075], [0.95, 7.085, 22.133], [0.95, 5.647, 23.666], [7.951, 7.087, 22.134], [0.914, 6.358, 18.044], [6.175, 2.29, 17.956], [2.684, -0.302, 17.98], [5.317, 2.718, 15.226], [6.212, -0.221, 17.581], [9.701, 9.747, 23.239], [2.651, 8.824, 19.462], [0.79, 9.926, 19.544], [0.961, 7.366, 19.964], [2.702, 5.971, 21.852], [6.203, 9.75, 23.238], [9.703, 8.499, 21.652], [5.96, 5.813, 14.608], [6.165, 3.494, 19.574], [7.916, 7.395, 20.051], [0.95, 1.838, 22.142], [7.953, 1.839, 22.14], [2.7, 9.746, 23.238], [7.956, 3.205, 23.617], [4.068, 0.573, 15.934], [9.633, 7.492, 18.057], [2.7, 4.499, 23.243], [6.204, 0.721, 21.848], [6.478, 7.51, 17.875], [4.452, 5.647, 23.669], [7.954, 8.453, 23.609], [4.221, 5.945, 18.365], [2.7, 8.498, 21.651], [2.74, 7.442, 17.984], [10.007, 5.005, 18.568], [7.923, 3.861, 14.026], [0.942, 1.075, 17.806], [3.93, 6.304, 14.576], [2.31, 4.983, 18.622], [8.007, 9.92, 19.433], [6.232, 0.598, 15.335], [0.061, 6.671, 13.563], [0.778, 4.757, 11.943], [8.031, 5.716, 16.45], [3.105, 2.699, 15.475], [0.943, 6.13, 16.047], [10.102, 8.308, 15.498], [2.136, 7.943, 14.625], [9.748, 2.328, 14.697], [6.614, 4.068, 15.958], [0.893, 2.488, 13.057], [3.584, 9.576, 14.252], [7.904, 1.82, 16.007], [6.896, 7.525, 15.697], [4.834, 8.179, 15.422]]}, "notes_on_the_results": {"known_limit": "Where our DFT code holds a lanthanide's 4f shell in the core, it uses pslibrary's PAW files with an added f projector. That projector was set by agreement with VASP, so a repeat in VASP isn't wholly independent. "}, "run_times": ["melt and quench of 2 cells with the learned potential PET-MAD, 64 runs (165 atoms): 2,135 to 6,013 s each on 4 vCPUs (AMD EPYC, Intel Xeon).", "r²SCAN relaxation in our DFT code, 128 runs (165 atoms): 300 to 4,334 s each on 16 vCPUs (AMD EPYC, Intel Xeon).", "HSE06 single point in our DFT code, 4 runs (165 atoms): 596 to 1,143 s each on 16 vCPUs (AMD EPYC, Intel Xeon)."]}